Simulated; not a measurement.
{"formula": "Cu2MgSnTe4", "space_group": "I-4", "property": "doping limits", "method": {"name": "r²SCAN+rVV10 supercells of the charged native defects, at one k-point, corrected for their size, and set against HSE06's band edges", "program": "VASP 6.6.1, with our DFT code for the band edges and the permittivity, and pydefect 0.10.1 for the correction", "known_error": "Where two crystals' limits differed by 0.75 eV or more, the one with the lower value had reached the higher measured carrier density in 26 of 26 p-type pairs, mostly against three oxides, and 36 of 47 n-type ones, and in wide gaps the limits can be too hopeful by 0.7 eV or more."}, "notes": ["The limits are from vacancies of Cu, Mg, Sn and Te; interstitial Cu, Mg, Sn and Te; the antisites Te on Cu, Te on Mg, Te on Sn, Cu on Te, Mg on Te, Mg on Cu, Sn on Cu, Sn on Mg, Cu on Mg, Cu on Sn, Mg on Sn and Sn on Te. Net charges are in brackets, with any spin. With its electrons paired, each is taken at its usual charges, or, if it has none, at growing charges of both signs, up to one that is too great for it, and beyond 4 only as far as its ions' full charges lead. Unpaired electrons are tried where one of those states has a level for them. A listed state needn't be the defect's stable one anywhere in the gap, and at a high charge may include carriers that the host traps beside it. The supercell has 48 atoms, and its images lie 11.6 Å apart. There, at one mean-value k-point, away from Γ, VASP relaxed 76 defect structures with PBEsol, and then, with r²SCAN+rVV10, each defect's best at each charge that it held. A relaxation stops, often at its first step in the second functional, once it is predicted to gain under 4 meV more in the first or 8 meV in the second, and that gain is counted. One that runs out of steps may have up to 50 meV left. The size correction (after Kumagai and Oba) uses a static permittivity of 11.8 to 12.0 by axis, from our DFT code's perturbation theory with r²SCAN. That functional gives this crystal a direct gap of only 0.30 eV, so the permittivity is a rough one, from a coarse k-mesh that avoids the points of high symmetry.", "A limit is the Fermi level at which the first of these native defects costs nothing, and says nothing of whether a dopant dissolves or is shallow.", "The remaining notes are on the crystal's structure and ground state.", "The ground state's two gaps alone don't show whether spin–orbit coupling has inverted the bands.", "r²SCAN+rVV10 puts Cu's and Ag's filled d levels too high, so such a compound's gap is typically 0.6 to 1.1 eV too narrow, and can close.", "With spin–orbit coupling a gap in r²SCAN+rVV10 is usually too narrow, unless the bands are inverted, so it needn't be nearer the real one than the gap without."], "values": {"host_band_gap_eV": 0.71, "p_type_limit_above_valence_band_eV": -0.03, "n_type_limit_below_conduction_band_eV": 0.36, "growth_for_these_limits": "the best for each doping"}, "structure": {"cell": {"a": 6.178, "c": 12.358}, "sites": [["Cu", "2a", 0, 0, 0], ["Cu", "2c", 0, 0.5, 0.25], ["Mg", "2b", 0, 0, 0.5], ["Sn", "2d", 0, 0.5, 0.75], ["Te", "8g", 0.2196, 0.2509, 0.1233]], "relaxed_in": "r²SCAN+rVV10", "starting_structure": "a calculated one from the Open Quantum Materials Database"}, "ground_state": {"method": "r²SCAN+rVV10", "program": "our DFT code", "energy_above_hull_meV_per_atom": 30, "magnetic_order": "none"}, "notes_on_the_results": {"notes": ["Aligned by the mean electrostatic potential, HSE06's valence-band top lies 0.41 eV below r²SCAN+rVV10's, and its conduction-band bottom 0.09 eV above r²SCAN+rVV10's, whose gap is 0.21 eV with the supercell's settings. These values leave out spin–orbit coupling, which narrows the ground state's gap by 0.15 eV. The chemical potentials are bounded by the crystal's competing phases, calculated in our DFT code with r²SCAN+rVV10 at 0 K. Any lower form of its own formula is ignored. These energies put the crystal 30 meV per atom above its competing phases of other formulas, so it is taken as level with them, which narrows the chemical potentials' range or fixes them.", "p-type limit: −0.03 eV, counted from the valence-band top into the gap, and so inside the band. Only with the Fermi level there would Sn on Mg (2+) and Mg on Cu (+) cost nothing. By HSE06's edges that is too near the edge to tell whether p-type doping is hindered. This is with chemical potentials, counted from the elements at 0 K, of −0.13 eV for Cu, −1.97 eV for Mg, −0.48 eV for Sn and −0.09 eV for Te, in equilibrium with solid MgTe from the Materials Project, solid SnTe from the Materials Project, solid Cu₅Sn₂Te₇ from the Materials Project and solid MgTe₂ from the Materials Project.", "In that growth, with the Fermi level at the valence-band top, the formation energies, in the order in which the donors would pin it, are 0.06 eV for Sn on Mg (2+), 0.03 eV for Mg on Cu (+), 1.14 eV for Sn on Cu (3+), 0.41 eV for Sn on Mg (+, spin 1/2), 1.01 eV for Sn on Cu (2+, spin 1/2), 1.09 eV for Te on Mg (2+), 1.25 eV for interstitial Mg (2+), 0.69 eV for interstitial Cu (+), 2.24 eV for Te on Cu (3+), 1.55 eV for interstitial Sn (2+), 1.10 eV for Sn on Cu (+), 1.15 eV for Te on Mg (+, spin 1/2), 2.99 eV for Mg on Te (2+), 1.51 eV for Te on Cu (+), 2.03 eV for interstitial Sn (+, spin 1/2) and 2.41 eV for Cu on Te (+). Where a defect costs more at a greater charge, by these energies it never takes that charge with the Fermi level in the gap. Sn on Mg (2+) has 4 Te at 2.83 Å, where Mg had 4 Te at 2.77 Å.", "n-type limit: 0.36 eV, counted from the conduction-band bottom into the gap. With the Fermi level there, Cu on Mg (−) costs nothing. This is with chemical potentials, counted from the elements at 0 K, of 0.00 eV for Cu, −1.84 eV for Mg, −0.35 eV for Sn and −0.22 eV for Te, in equilibrium with elemental Cu, solid MgTe from the Materials Project, solid SnTe from the Materials Project and solid Cu₅Sn₂Te₇ from the Materials Project.", "In that growth, with the Fermi level at the conduction-band bottom, the formation energies, in the order in which the acceptors would pin it, are −0.36 eV for Cu on Mg (−), 0.10 eV for the Cu vacancy (−), 0.34 eV for the Mg vacancy (2−), 0.39 eV for Mg on Sn (2−), 0.83 eV for Cu on Sn (2−, spin 1/2), 1.29 eV for Cu on Sn (3−), 3.07 eV for the Sn vacancy (4−), 2.34 eV for the Sn vacancy (3−, spin 1/2), 0.83 eV for the Mg vacancy (−, spin 1/2), 0.91 eV for Mg on Sn (−, spin 1/2), 1.99 eV for the Sn vacancy (2−, spin 1), 2.40 eV for interstitial Te (2−), 2.73 eV for Sn on Te (2−), 2.20 eV for Sn on Te (−, spin 1/2), 2.24 eV for interstitial Te (−, spin 1/2), 2.66 eV for Cu on Te (−) and 2.81 eV for the Sn vacancy (−, spin 3/2). Where a defect costs more at a greater charge, by these energies it never takes that charge with the Fermi level in the gap. For Mg on Te (2−) there is only a rough estimate from PBEsol, by which it would pin the Fermi level later. Cu on Mg (−) has 4 Te at 2.58 Å, where Mg had 4 Te at 2.77 Å.", "The Te vacancy (2+), the Te vacancy (+), interstitial Sn (4+), interstitial Sn (3+), Te on Cu (2+), Te on Mg (4+), Te on Mg (3+), Te on Sn (2+), Te on Sn (+), Cu on Te (3+), Cu on Te (2+), Mg on Te (4+) and Mg on Te (3+) are left out, since each doesn't hold that charge here, and takes electrons from the valence band or from distant atoms. The Te vacancy (2−), the Te vacancy (−), Cu on Te (3−), Cu on Te (2−), Mg on Te (4−) and Mg on Te (3−) are left out, since each doesn't hold that charge here, and gives electrons to the conduction band or to distant atoms. Whether a defect holds a charge was tested only in PBEsol or r²SCAN, so a state that is left out might be held with the Fermi level between r²SCAN's band edge and HSE06's. The p-type limit lies beyond r²SCAN's own band edge, so such a state could pin the Fermi level sooner. A hole or an electron in a wide orbital that is made of a band's own states is taken to move with that band's edge from r²SCAN to HSE06. The formation energies above include that change, which is 0.09 eV for interstitial Sn (+, spin 1/2), 0.41 eV for the Mg vacancy (−, spin 1/2), 0.81 eV for the Sn vacancy (−, spin 3/2), 0.41 eV for Mg on Sn (−, spin 1/2) and 0.19 eV for Sn on Te (2−)."]}, "run_times": {"this_property": ["Our DFT code, r²SCAN single point, 2 runs (8 atoms): 8 s (36 k-points) and 13 s (144 k-points) on 4 vCPUs (AMD EPYC).", "Our DFT code, r²SCAN single point with band energies, 3 runs (8 atoms, 5×5×5 k-mesh): from 11 s (bands at 3 k-points) to 29 s (bands at 80 k-points) on 4 vCPUs (AMD EPYC), summing to 53 s.", "Our DFT code, HSE06 single point with band energies, 2 runs (8 atoms, 75 k-points): 70 s (bands at 3 k-points) and 91 s (bands at 2 k-points) on 16 vCPUs.", "Our DFT code, HSE06 single point (8 atoms, 75 k-points): 54 s on 16 vCPUs (Intel Xeon).", "Our DFT code, r²SCAN single point with band energies (8 atoms, 75 k-points, bands at 4 k-points): 14 s on 4 vCPUs (Intel Xeon).", "Our DFT code, r²SCAN DFPT permittivity and Born charges with their ground state (8 atoms, 32 k-points): 14 min on 4 vCPUs (Intel Xeon).", "Our DFT code, r²SCAN DFPT Γ-point phonons with their ground state (8 atoms, 32 k-points): 14 min on 16 vCPUs (Intel Xeon).", "pydefect, finite-size charge corrections, 111 runs: 2 to 4 s each on 4 vCPUs, summing to 4.1 min.", "Its runs, timed or not, include those on the perfect crystal, and any on an element, but not those behind its hull of competing phases."]}}